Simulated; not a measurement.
{"formula": "Ag2Br3", "space_group": "C2/m", "property": "band gap", "method": {"name": "HSE06, without phonons or spin–orbit coupling", "program": "dft", "known_error": "In our tests HSE06 left no gap in two magnets that are measured to have one of about 1 eV or more."}, "notes": ["The calculation keeps the crystal's symmetry, so it could miss a gap that needs orbitals or charges to order, or atoms to pair.", "The remaining notes are on the crystal's structure and ground state.", "Without a U, r²SCAN+rVV10 can turn an insulating oxide or halide with moments into a metal.", "r²SCAN+rVV10 can give a metal moments that are too large, or that the real one lacks, and can choose the wrong order."], "caution": "The crystal's structure or ground state is in some doubt; see the notes after the results.", "values": {"band_gap_eV": 0.0, "sizes_of_the_largest_moments_within_atomic_spheres_μB": {"Ag": 0.24, "Br": 0.11}}, "structure": {"cell": {"a": 7.163, "b": 11.396, "c": 7.114, "beta": 116.59}, "sites": [["Ag", "2a", 0, 0, 0], ["Ag", "2d", 0, 0.5, 0.5], ["Ag", "4g", 0, 0.3397, 0], ["Br", "4i", 0.2452, 0, 0.7384], ["Br", "8j", 0.2471, 0.168, 0.2498]], "relaxed_in": "r²SCAN+rVV10", "starting_structure": "a calculated one from the Alexandria database"}, "ground_state": {"method": "r²SCAN+rVV10", "program": "dft", "energy_above_hull_meV_per_atom": 3, "band_gap_eV": 0.0, "magnetic_order": "ferromagnetic", "kind_of_order_is_decided_in_this_method": false}, "notes_on_the_results": {"notes": ["Neither spin has a gap at the Fermi level in HSE06.", "The remaining notes are on the crystal's structure and ground state.", "The crystal's relaxation began in space group Cm with 10 atoms in the primitive cell, and ended within 0.03 Å of the higher symmetry of space group C2/m.", "The magnetic order is undecided, since the lowest states are too close to rank with confidence."]}, "run_times": {"this_property": ["HSE06 single point with band energies (10 atoms, 63 k-points, bands at 9 k-points, spin-polarised): 91 s on 16 vCPUs (Intel Xeon).", "PBEsol+U single point (10 atoms, 18 k-points, spin-polarised): 8 s on 4 vCPUs (Intel Xeon).", "HSE06 single point (10 atoms, 63 k-points, spin-polarised): 57 s on 16 vCPUs (Intel Xeon).", "Together these used 40 vCPU-minutes."]}}